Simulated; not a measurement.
{"material": "amorphous SiO₂/largely crystalline HfO₂ with an oxide layer of 75% Dy and 25% Y", "family": "dipole layers between amorphous silica and largely crystalline hafnia", "design": {"dopant": "Y", "codopant": "Dy", "share": 75}, "added_cations_1e14_per_cm2": {"Dy": 5.44, "Y": 1.81}, "method": "Learned potentials made this structure. NEP89 quenched the two films, and PET-MAD relaxed them, and then, with every mass set to 25 u, melted the middle of the stack at 5000 K, held it at 3200 K for 4.5 ps, cooled it to 1400 K in 9 ps and then to 100 K, and relaxed it. r²SCAN in our DFT code at 500 eV (PAW, Γ point, dipole correction) then relaxed it for up to 12 steps, towards 0.12 eV/Å. Atoms tagged 0 stayed where the potentials put them, and those tagged 2 moved as one body. The undoped stacks' and crystalline oxides' values were calculated beforehand in our DFT code, with the same PAW files. A threshold shift is the vacuum step of a blank, which is the same stack with a layer of HfO₂, less this stack's. The learned potential is poor for open 4f shells, so it melted Y in place of Dy, and only the DFT relaxation tells the two apart. There Dy is trivalent, with its 4f electrons held in the core, so their levels are left out of the gap.", "check_against_measurements": "This method missed its check: for six elements, differences between mean shifts were 0.32 V off, where 0.25 was allowed and predicting no change gives 0.44. That supports a large change's direction, and not its size. The other quantities are unchecked. Measured with Dy alone, in other stacks: about −0.25 V from a 1 nm cap, of which an unknown share reached the interface (Van Elshocht et al., Journal of Vacuum Science and Technology B 27, 209, 2009). Measured with Y alone, in other stacks: −0.14 V for 0.1 nm of its oxide, and −0.22 V for 0.7 nm (Zheng et al., IEEE Transactions on Electron Devices, 2022).", "limits": "There is no silicon channel, gate metal or fixed charge, and the layer was put at the interface by hand. The potentials have no explicit long-range electrostatics. PET-MAD's energies favour large dipoles more than r²SCAN's do, so it probably exaggerates differences between layers. The slab's free faces can set its gap. The melt's height is fixed by an assumed volume for each oxide, which the added thickness mostly repeats.", "note": "This is one small glass. Its step scatters from glass to glass by 0.6 to 1.2 V, depending on the layer, so only the mean of many is a prediction. A state's shares are as our DFT code divides it among the atoms, and another division would give other shares.", "caution": "Some of these results are doubtful; see the notes after them.", "zero_of_the_shifts": "The blank only adds HfO₂ to HfO₂, which should shift nothing, yet its vacuum step lies 0.26 ± 0.05 V from that of the stack with no layer, for an unknown cause. So the zero of these shifts is unsure by about that much, and those from the blank were mostly more negative than the measured ones.", "threshold_shift_of_all_cells_V": {"mean": -0.321, "standard_error": 0.068, "cells": 128, "mean_from_the_stack_with_no_layer": -0.056}, "r2SCAN": {"vacuum_step_hafnia_less_silica_eV": -1.813, "slab_gap_eV": 3.7, "highest_filled_state_shares": {"O": 0.94, "Si": 0.03, "Hf": 0.02, "Y": 0.0, "Dy": 0.01}, "lowest_empty_state_shares": {"O": 0.41, "Si": 0.0, "Hf": 0.59, "Y": 0.0, "Dy": 0.0}, "threshold_shift_V": 0.722, "largest_force_left_eV_per_angstrom": 0.087, "dopants": {"Dy": {"effective_coordination_number": 5.01, "oxygen_bond_angstrom": 2.234, "share_of_its_oxygens_on_Si": 0.52, "share_of_its_oxygens_on_Hf": 0.52}, "Y": {"effective_coordination_number": 5.48, "oxygen_bond_angstrom": 2.307, "share_of_its_oxygens_on_Si": 0.5, "share_of_its_oxygens_on_Hf": 0.75}}, "Si_O_Si_bridges": 39, "oxygens_on_one_Si": 17, "O_O_bonds": 0}, "structure_from_the_learned_potentials": {"cell_angstrom": [10.5, 10.5, 29.0], "elements": "O O O Si O O Si Si O O O O O O Si O O Si Si O O O Si O O Si Si Si Si O O O Si Si O O O O O O O O O Si O Si O O O O O O Si Si Si O Si O Si O Si O O Si O Si Si O O O O O O O Hf Hf O O O Hf O O O Hf O Hf Hf O O O O Hf O Hf O O Hf O Hf O Hf O O Hf O Hf O O O O O O Hf O O O O Hf Hf Hf O O O O O Hf O Hf O O O Hf Hf Hf O O Hf O Hf O O O O O O O Y O O O Dy O Dy Dy O Dy O Dy O Dy O Y O O", "tags": "01010100010011000111100111110000001010000111001100110011100000001111001121211112211112222111111121111222212212222111221122211112121121122122112111111111111111111111", "positions_angstrom": [[1.491, 1.993, 8.75], [2.695, 3.646, 10.495], [9.067, 2.102, 5.245], [1.439, 8.37, 15.438], [9.126, 8.83, 7.402], [0.214, 3.8, 12.334], [10.117, 4.784, 8.126], [3.852, 3.66, 6.414], [1.049, 8.034, 7.469], [4.218, 8.165, 10.392], [8.272, 7.332, 5.402], [5.706, 0.946, 7.972], [7.107, 2.094, 9.737], [0.249, 10.269, 8.709], [5.2, 6.271, 7.028], [8.322, 10.027, 5.207], [3.523, 3.583, 7.974], [0.423, 1.049, 9.653], [2.739, 1.79, 14.054], [8.388, 3.912, 11.13], [8.156, 8.814, 11.9], [2.605, 4.09, 5.501], [10.39, 8.672, 8.405], [1.047, 0.757, 11.124], [7.646, 7.199, 13.965], [8.256, 2.31, 10.885], [7.911, 8.602, 10.28], [9.809, 4.692, 11.301], [1.323, 4.971, 5.876], [8.034, 4.657, 5.598], [4.728, 7.453, 6.022], [4.507, 6.543, 8.476], [7.152, 0.854, 8.723], [3.943, 8.838, 6.318], [1.61, 8.354, 9.803], [4.949, 4.838, 6.324], [10.38, 4.696, 9.699], [9.481, 3.463, 7.422], [6.614, 1.457, 5.526], [8.233, 0.871, 7.504], [0.058, 4.29, 5.136], [7.418, 9.981, 9.564], [3.292, 1.264, 12.587], [3.087, 8.943, 9.467], [1.112, 4.947, 7.504], [1.286, 8.006, 5.856], [9.574, 1.816, 10.014], [3.247, 10.447, 10.153], [4.82, 10.1, 5.891], [6.773, 6.34, 7.289], [7.942, 1.529, 12.229], [9.474, 8.204, 9.767], [9.26, 3.594, 5.805], [5.319, 1.043, 6.381], [2.464, 3.185, 9.063], [1.483, 9.862, 16.079], [2.504, 0.214, 11.6], [9.29, 6.03, 7.487], [9.034, 8.709, 5.778], [0.013, 8.662, 5.128], [8.076, 6.075, 6.405], [2.578, 8.879, 5.468], [1.52, 6.485, 5.379], [8.101, 0.973, 5.881], [2.825, 7.749, 14.961], [5.211, 6.918, 9.96], [7.355, 8.729, 13.378], [9.72, 6.195, 11.775], [3.565, 8.89, 7.897], [4.25, 2.17, 5.985], [2.283, 9.357, 12.439], [6.76, 7.489, 9.936], [6.915, 5.371, 23.165], [3.443, 2.132, 18.027], [4.203, 5.608, 23.265], [4.808, 9.191, 19.451], [6.177, 8.189, 16.188], [2.833, 9.101, 18.46], [8.168, 6.596, 18.634], [4.319, 1.705, 23.305], [8.227, 0.256, 23.307], [2.257, 6.528, 12.214], [8.059, 0.856, 18.203], [6.388, 6.82, 17.559], [4.885, 10.323, 17.679], [6.984, 7.298, 22.479], [1.421, 3.564, 21.696], [5.281, 7.321, 23.698], [0.001, 3.488, 23.284], [3.479, 1.152, 15.336], [2.533, 6.727, 20.342], [0.38, 3.499, 14.317], [4.915, 7.044, 19.038], [1.765, 7.403, 18.566], [8.425, 1.298, 20.935], [5.271, 3.803, 19.454], [9.577, 9.078, 23.1], [2.37, 3.925, 19.962], [9.65, 1.372, 19.208], [10.477, 7.213, 19.451], [8.924, 8.613, 19.103], [8.043, 8.056, 23.872], [8.33, 6.181, 21.334], [9.193, 5.108, 22.859], [5.71, 1.954, 21.872], [2.951, 0.402, 17.143], [2.733, 2.114, 22.223], [4.913, 5.395, 21.45], [3.393, 9.621, 21.084], [2.349, 5.02, 22.702], [2.998, 10.497, 23.464], [8.502, 9.011, 21.39], [6.405, 3.876, 21.717], [6.526, 3.951, 14.094], [0.154, 5.395, 14.75], [10.28, 10.025, 19.557], [10.276, 6.768, 23.345], [4.192, 8.934, 22.934], [3.961, 5.256, 19.547], [7.03, 9.907, 16.767], [4.65, 3.655, 23.779], [5.511, 0.015, 23.425], [8.038, 3.295, 22.763], [9.334, 2.302, 14.919], [10.198, 3.568, 18.864], [9.12, 5.189, 19.654], [7.728, 3.939, 20.189], [9.404, 1.8, 22.642], [2.701, 3.453, 13.941], [0.225, 0.35, 23.252], [1.149, 1.436, 14.168], [6.252, 5.708, 14.718], [6.847, 0.115, 21.799], [1.638, 3.231, 18.08], [5.795, 0.369, 19.998], [2.896, 7.348, 23.16], [1.706, 0.218, 21.731], [0.94, 7.35, 16.651], [1.313, 6.825, 21.953], [5.818, 8.769, 21.532], [0.452, 1.796, 21.063], [0.063, 5.112, 21.25], [0.855, 8.794, 22.068], [6.841, 8.793, 18.67], [4.394, 5.91, 13.911], [8.953, 9.014, 17.05], [10.104, 0.19, 15.137], [2.626, 5.618, 17.949], [5.048, 5.608, 16.481], [7.633, 5.782, 16.251], [3.898, 7.915, 12.908], [7.97, 9.866, 14.493], [9.345, 6.876, 15.472], [5.761, 1.893, 18.383], [0.943, 1.357, 17.91], [0.598, 7.798, 11.754], [5.0, 5.839, 11.1], [7.269, 1.987, 14.225], [5.79, 8.912, 13.163], [3.408, 4.775, 12.168], [1.548, 3.738, 16.221], [2.927, 5.519, 15.643], [0.188, 8.496, 14.374], [6.501, 1.243, 16.176]]}, "structure_after_r2SCAN": {"cell_angstrom": [10.5, 10.5, 29.0], "elements": "O O O Si O O Si Si O O O O O O Si O O Si Si O O O Si O O Si Si Si Si O O O Si Si O O O O O O O O O Si O Si O O O O O O Si Si Si O Si O Si O Si O O Si O Si Si O O O O O O O Hf Hf O O O Hf O O O Hf O Hf Hf O O O O Hf O Hf O O Hf O Hf O Hf O O Hf O Hf O O O O O O Hf O O O O Hf Hf Hf O O O O O Hf O Hf O O O Hf Hf Hf O O Hf O Hf O O O O O O O Y O O O Dy O Dy Dy O Dy O Dy O Dy O Y O O", "tags": "01010100010011000111100111110000001010000111001100110011100000001111001121211112211112222111111121111222212212222111221122211112121121122122112111111111111111111111", "positions_angstrom": [[1.491, 1.993, 8.75], [2.62, 3.71, 10.454], [9.067, 2.102, 5.245], [1.477, 8.352, 15.213], [9.126, 8.83, 7.402], [0.231, 3.788, 12.258], [10.117, 4.784, 8.126], [3.852, 3.66, 6.414], [1.049, 8.034, 7.469], [4.271, 8.22, 10.356], [8.272, 7.332, 5.402], [5.706, 0.946, 7.972], [7.103, 2.106, 9.726], [0.25, 10.266, 8.685], [5.2, 6.271, 7.028], [8.322, 10.027, 5.207], [3.523, 3.583, 7.974], [0.418, 1.048, 9.618], [2.81, 1.868, 13.878], [8.388, 3.913, 11.119], [8.238, 8.842, 11.827], [2.605, 4.09, 5.501], [10.39, 8.672, 8.405], [1.012, 0.72, 11.092], [7.712, 7.203, 13.793], [8.296, 2.318, 10.824], [7.957, 8.615, 10.228], [9.812, 4.699, 11.271], [1.323, 4.971, 5.876], [8.034, 4.657, 5.598], [4.728, 7.453, 6.022], [4.507, 6.543, 8.476], [7.152, 0.854, 8.723], [3.943, 8.838, 6.318], [1.64, 8.354, 9.81], [4.949, 4.838, 6.324], [10.376, 4.706, 9.688], [9.481, 3.463, 7.422], [6.614, 1.457, 5.526], [8.233, 0.871, 7.504], [0.058, 4.29, 5.136], [7.45, 9.997, 9.554], [3.307, 1.359, 12.395], [3.095, 8.958, 9.448], [1.112, 4.947, 7.504], [1.286, 8.006, 5.856], [9.592, 1.868, 9.923], [3.234, 10.48, 10.07], [4.82, 10.1, 5.891], [6.773, 6.34, 7.289], [8.066, 1.46, 12.136], [9.506, 8.185, 9.745], [9.26, 3.594, 5.805], [5.319, 1.043, 6.381], [2.433, 3.207, 9.034], [1.582, 9.864, 15.785], [2.506, 0.239, 11.517], [9.29, 6.03, 7.487], [9.034, 8.709, 5.778], [0.013, 8.662, 5.128], [8.076, 6.075, 6.405], [2.578, 8.879, 5.468], [1.52, 6.485, 5.379], [8.101, 0.973, 5.881], [2.872, 7.716, 14.798], [5.259, 6.974, 9.908], [7.404, 8.739, 13.259], [9.731, 6.199, 11.742], [3.565, 8.89, 7.897], [4.25, 2.17, 5.985], [2.358, 9.398, 12.392], [6.805, 7.521, 9.859], [7.019, 5.362, 22.804], [3.546, 2.069, 17.762], [4.307, 5.6, 22.904], [4.932, 9.155, 19.128], [6.343, 8.109, 15.938], [2.955, 9.076, 18.142], [8.456, 6.61, 18.164], [4.424, 1.697, 22.943], [8.331, 0.248, 22.946], [2.302, 6.514, 12.138], [8.178, 0.783, 17.903], [6.527, 6.756, 17.298], [5.016, 10.26, 17.347], [7.088, 7.29, 22.117], [1.525, 3.556, 21.335], [5.385, 7.312, 23.337], [0.105, 3.48, 22.923], [3.609, 1.159, 15.084], [2.693, 6.714, 20.03], [0.38, 3.528, 14.226], [5.052, 7.028, 18.745], [1.871, 7.404, 18.293], [8.528, 1.297, 20.58], [5.394, 3.787, 19.154], [9.681, 9.07, 22.739], [2.495, 3.92, 19.621], [9.762, 1.362, 18.872], [10.629, 7.23, 19.283], [9.069, 8.614, 18.818], [8.147, 8.048, 23.51], [8.434, 6.172, 20.973], [9.297, 5.099, 22.498], [5.814, 1.946, 21.51], [3.069, 0.35, 16.846], [2.838, 2.106, 21.862], [5.017, 5.387, 21.089], [3.5, 9.621, 20.726], [2.453, 5.012, 22.341], [3.102, 10.489, 23.103], [8.606, 9.003, 21.028], [6.509, 3.868, 21.356], [6.499, 3.927, 13.774], [0.088, 5.401, 14.656], [10.438, 10.032, 19.239], [10.38, 6.759, 22.983], [4.296, 8.926, 22.573], [4.085, 5.247, 19.198], [7.132, 9.894, 16.497], [4.754, 3.647, 23.418], [5.615, 0.007, 23.064], [8.142, 3.287, 22.402], [9.368, 2.31, 14.819], [10.314, 3.536, 18.544], [9.264, 5.179, 19.3], [7.85, 3.96, 19.824], [9.508, 1.791, 22.28], [2.835, 3.52, 13.809], [0.329, 0.342, 22.891], [1.226, 1.517, 14.052], [6.344, 5.679, 14.461], [6.951, 0.107, 21.438], [1.752, 3.172, 17.798], [5.906, 0.346, 19.648], [3.0, 7.34, 22.799], [1.81, 0.21, 21.37], [0.928, 7.41, 16.457], [1.417, 6.817, 21.592], [5.922, 8.761, 21.17], [0.559, 1.793, 20.701], [0.16, 5.081, 20.894], [0.959, 8.786, 21.706], [6.986, 8.729, 18.401], [4.487, 5.966, 13.747], [9.093, 9.051, 16.769], [10.177, 0.215, 14.981], [2.716, 5.652, 17.647], [5.145, 5.558, 16.27], [7.69, 5.626, 15.986], [3.971, 7.933, 12.773], [8.014, 9.86, 14.377], [9.346, 6.924, 15.379], [5.859, 1.884, 18.07], [1.03, 1.322, 17.554], [0.63, 7.795, 11.751], [5.095, 5.915, 11.068], [7.326, 2.024, 14.064], [5.85, 8.954, 13.029], [3.515, 4.794, 12.038], [1.633, 3.759, 15.987], [3.059, 5.494, 15.402], [0.237, 8.468, 14.139], [6.584, 1.263, 15.972]]}, "notes_on_the_results": {"known_limit": "Where our DFT code holds a lanthanide's 4f shell in the core, it uses pslibrary's PAW files with an added f projector. That projector was set by agreement with VASP, so a repeat in VASP isn't wholly independent. "}, "run_times": ["melt and quench of 2 cells with the learned potential PET-MAD, 64 runs (164 atoms): 2,912 to 4,964 s each on 4 vCPUs (AMD EPYC, Intel Xeon).", "r²SCAN relaxation in our DFT code, 128 runs (164 atoms): 131 to 1,145 s each on 16 vCPUs (AMD EPYC, Intel Xeon).", "HSE06 single point in our DFT code, 4 runs (164 atoms): 548 to 1,209 s each on 16 vCPUs (AMD EPYC, Intel Xeon)."]}